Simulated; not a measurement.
{"formula": "Ta3Mo5", "space_group": "P2/m", "property": "orbital make-up of the electronic states", "method": {"name": "r²SCAN, with Löwdin's projections of the states", "program": "our DFT code", "known_error": "In our tests on 61 crystals, our DFT code and VASP agreed within 0.05 eV on a centre and 1 point on a share nine times in ten, but another choice of orbitals often changes a share by 10 to 60% of itself, and typically moves a centre by 0.1 eV, or by 0.3 for an early metal's d and 0.7 for a metal's p."}, "notes": ["Our DFT code projects the states on free atoms' orbitals, made orthogonal by Löwdin's method, and our own script averages over energy, so counts and shares are approximate.", "A shell's centre is the mean energy of the middle 80% of its filled states, over all its element's atoms, and its marks are the means around their 10% and 90% points. Its count includes its share of the bonds, so a formally empty shell has one too.", "Energies are from the Fermi level, and states are counted down to −17 eV. A shell may have gaps between its marks, so its centre is a mean and needn't be a level. Weight in a distant band can pull a mark far out, and the centre too.", "Densities of states are of both spins, and are converged to about 5%, except beside narrow peaks and in dips. Those at the Fermi level are averaged over about 0.1 eV, so beside a steep edge they take in its tail.", "The rest of the states lies in shells that aren't named, such as most elements' outer s, or in no orbital, as between the atoms. Most metals' empty p shells aren't projected on, so their neighbours' counts and shares take in part of that weight.", "These states are calculated without spin–orbit coupling, which would split Ta 5d."], "structure": {"cell": {"a": 5.348, "b": 4.513, "c": 5.515, "beta": 99.6}, "sites": [["Ta", "1a", 0, 0, 0], ["Ta", "2n", 0.2419, 0.5, 0.371], ["Mo", "1c", 0, 0, 0.5], ["Mo", "2m", 0.4907, 0, 0.7463], ["Mo", "2n", 0.2597, 0.5, 0.8761]], "relaxed_in": "r²SCAN", "starting_structure": "a calculated one from the Alexandria database"}, "values": {"filled_shells": {"Ta 5d": {"electrons_per_atom": 3.9, "centre_eV": -2.32, "lower_mark_eV": -4.2, "upper_mark_eV": -0.7}, "Mo 4d": {"electrons_per_atom": 5.2, "centre_eV": -2.35, "lower_mark_eV": -4.2, "upper_mark_eV": -0.8}}, "states_at_the_fermi_level_per_eV_per_atom": 0.49, "mean_states_per_eV_per_atom_in_ranges_from_the_fermi_level": {"−1.5 to 0 eV": 1.09, "−0.3 to 0 eV": 0.52, "0 to 0.3 eV": 0.41, "0 to 1.5 eV": 0.53}, "shares_at_the_fermi_level_percent": {"Mo 4d": 49, "Ta 5d": 31, "the rest": 20}, "states_at_the_fermi_level_per_eV_per_atom_of_its_element": {"Ta 5d": 0.4, "Mo 4d": 0.39}}, "ground_state": {"method": "r²SCAN", "program": "our DFT code", "energy_above_hull_meV_per_atom": 14, "magnetic_order": "none"}, "notes_on_the_results": {"notes": ["Within 1.5 eV of the Fermi level the density of states, per eV and atom and averaged over about 0.1 eV, is highest (1.68) at −1.10 eV. It stays above half of that from −2.73 to −0.53 eV, which reaches beyond those 1.5 eV. Within 1.5 eV of the Fermi level it is lowest (0.35) at +0.30 eV.", "The remaining notes are on the crystal's structure and ground state.", "Another structure of this formula, one from Alexandria in space group Immm, lies 10 meV per atom below the crystal."]}, "run_times": {"this_property": ["Our DFT code, r²SCAN single point with density of states (8 atoms, 392 k-points, 2,340-point k-mesh for the density of states): 17 s on 16 vCPUs (AMD EPYC)."]}}